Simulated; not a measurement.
{"formula": "Cs2NaAl3F12", "space_group": "R-3m", "property": "dielectric response", "method": {"name": "r²SCAN perturbation theory, at 0 K", "program": "dft", "known_error": "In our tests against measurements, in r²SCAN, electronic permittivities of main-group and closed-shell compounds were typically 4% too high (65 crystals), and static ones under 20 were 4% off (85, mostly measured at room temperature)."}, "notes": ["The indices and the reflectance, at normal incidence, hold well below the gap and above the vibrations, and the polarisability is by Clausius and Mossotti's relation. A single permittivity is a mean over directions, and the single index and the reflectance follow from the mean electronic permittivity. The principal indices are listed lowest first, and the birefringence is their spread.", "Tensors have x along a and y in the plane of a and b, and a Born tensor is that of the atom at its site's listed position, with a row for each direction of the field. An element's sites are numbered in the structure's order.", "The listed frequencies are harmonic, at Γ and transverse, with each degenerate set given once. Stability away from Γ wasn't calculated.", "The remaining notes are on the crystal's structure and ground state.", "The gap of a halide in r²SCAN is typically 25 to 35% too narrow, by our tests."], "values": {"static_permittivity": 7.05, "electronic_permittivity": 2.02, "ionic_permittivity": 5.03, "refractive_index": 1.42, "principal_refractive_indices": [1.419, 1.424, 1.424], "birefringence": 0.005, "reflectance_below_the_gap": 0.03, "electronic_polarisability_Å3_per_formula_unit": 15.8, "static_permittivity_tensor": [[8.03, 0, 0], [0, 8.03, 0], [0, 0, 5.09]], "electronic_permittivity_tensor": [[2.03, 0, 0], [0, 2.03, 0], [0, 0, 2.01]], "born_charges_e": [{"site": "Cs", "mean": 1.32, "tensor": [[1.29, 0, 0], [0, 1.29, 0], [0, 0, 1.36]]}, {"site": "Na", "mean": 1.08, "tensor": [[1.07, 0, 0], [0, 1.07, 0], [0, 0, 1.1]]}, {"site": "Al", "mean": 2.89, "tensor": [[2.94, 0, 0], [0, 2.98, 0.11], [0, -0.01, 2.75]]}, {"site": "F1", "mean": -1.05, "tensor": [[-1.02, -0.29, -0.01], [-0.29, -1.36, 0.01], [-0.03, 0.02, -0.77]]}, {"site": "F2", "mean": -1.02, "tensor": [[-0.91, 0.01, -0.06], [0.01, -0.89, 0.03], [-0.04, 0.02, -1.25]]}], "infrared_active_frequencies_cm-1": [54, 75, 165, 183, 188, 234, 246, 248, 323, 339, 344, 414, 556, 565, 586, 687, 688], "permittivity_that_each_adds": [2.59, 0.57, 0.03, 0.01, 0.23, 0.12, 0.04, 0.03, 0.66, 0.0, 0.2, 0.02, 0.28, 0.0, 0.09, 0.17, 0.0], "other_optical_frequencies_cm-1": [44, 62, 72, 128, 129, 208, 219, 239, 317, 352, 357, 378, 443, 445, 533, 610, 624], "highest_polar_longitudinal_frequency_cm-1": 776}, "structure": {"cell": {"a": 7.026, "c": 18.229}, "sites": [["Cs", "6c", 0, 0, 0.3785], ["Na", "3a", 0, 0, 0], ["Al", "9d", 0.5, 0, 0.5], ["F", "18h", 0.1251, 0.8749, 0.173], ["F", "18h", 0.1545, 0.8455, 0.9295]], "relaxed_in": "r²SCAN", "starting_structure": "a measured one from the Crystallography Open Database"}, "ground_state": {"method": "r²SCAN", "program": "dft", "energy_above_hull_meV_per_atom": 0, "magnetic_order": "none"}, "notes_on_the_results": {"notes": ["Of the 5.03 that the ions add to the mean permittivity, 2.59 comes from the vibration at 54 cm⁻¹ (kinetic energy 55% Cs, 34% F and 11% Al), 0.66 from that at 323 cm⁻¹ (61% F and 39% Al) and 0.57 from that at 75 cm⁻¹ (55% Cs and 31% F). The polar vibrations' mean frequency, weighted by what each adds and taken over inverse squares, is 70 cm⁻¹.", "The lowest optical vibration's kinetic energy is 72% Cs and 28% F, and the highest one's 58% Al and 42% F.", "The structure's symmetry forbids piezoelectricity."]}, "run_times": {"this_property": ["r²SCAN DFPT Γ-point phonons, permittivity and Born charges with their ground state (18 atoms, 50 k-points, further k-points of its own for the field's response): 28 s on 16 vCPUs (AMD EPYC)."]}}